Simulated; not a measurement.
{"formula": "Co(H2PO4)2·2H2O", "space_group": "P2_1/c", "property": "electric field gradients and quadrupole couplings", "method": {"name": "r²SCAN+U+rVV10 (U = 2.3 eV on Co)", "program": "dft", "known_error": "In our tests on 74 crystals, none a known magnet or with a U, 83 quadrupole couplings lay typically 10% from the measured ones, but small ones can be far off, and in four salts with nearly degenerate d orbitals Fe's Mössbauer splittings were mostly 1.6 to 3 times too large."}, "notes": ["The gradients are for atoms at rest. Vzz is the tensor's principal value of largest size. A coupling is the size of eQVzz/h, for the isotope's tabulated quadrupole moment Q (Stone, IAEA, INDC(NDS)-0833, 2021). A site's number counts its element's sites in the structure's order.", "The gradients are those of the magnetic state, whose order, uneven filling of the orbitals or slight distortion can give a site a gradient or an asymmetry that the structure's symmetry forbids. Where it makes a site's atoms differ, the largest is given. An NQR line leaves out the hyperfine field of that order, which would split it.", "Our tests had no ²H. Where water or a CH₃, NH₃ or NH₄ group turns, a measured coupling is an average, and can be far smaller.", "The remaining notes are on the crystal's structure and ground state.", "In our tests on oxides, the gap in r²SCAN with a U missed measured ones by 0.5 eV on average, and was about as often too wide as too narrow.", "r²SCAN+U+rVV10 can choose the wrong magnetic order, or give one to a crystal that really has none."], "caution": "Some of these results are doubtful; see the notes after them.", "values": {"sites": {"Co": {"Vzz_1e21_V_per_m2": -10.4, "asymmetry": 0.49, "Vzz_axis": "at 44° to its shortest bond (to O)", "isotope": "59Co", "quadrupole_coupling_size_MHz": 105, "highest_NQR_line_MHz": 22.0}, "H1": {"Vzz_1e21_V_per_m2": 2.28, "asymmetry": 0.11, "isotope": "2H", "quadrupole_coupling_size_MHz": 0.158, "highest_NQR_line_MHz": 0.123}, "H2": {"Vzz_1e21_V_per_m2": 2.86, "asymmetry": 0.1, "isotope": "2H", "quadrupole_coupling_size_MHz": 0.197, "highest_NQR_line_MHz": 0.153}, "H3": {"Vzz_1e21_V_per_m2": 2.86, "asymmetry": 0.11, "isotope": "2H", "quadrupole_coupling_size_MHz": 0.198, "highest_NQR_line_MHz": 0.154}, "H4": {"Vzz_1e21_V_per_m2": 3.16, "asymmetry": 0.1, "isotope": "2H", "quadrupole_coupling_size_MHz": 0.218, "highest_NQR_line_MHz": 0.169}, "P": {"Vzz_1e21_V_per_m2": 3.16, "asymmetry": 0.96}, "O1": {"Vzz_1e21_V_per_m2": 9.04, "asymmetry": 0.31, "isotope": "17O", "quadrupole_coupling_size_MHz": 5.59, "highest_NQR_line_MHz": 1.65}, "O2": {"Vzz_1e21_V_per_m2": 8.59, "asymmetry": 0.46, "isotope": "17O", "quadrupole_coupling_size_MHz": 5.31, "highest_NQR_line_MHz": 1.54}, "O3": {"Vzz_1e21_V_per_m2": 10.6, "asymmetry": 0.98, "isotope": "17O", "quadrupole_coupling_size_MHz": 6.53, "highest_NQR_line_MHz": 1.73}, "O4": {"Vzz_1e21_V_per_m2": 12.3, "asymmetry": 0.75, "isotope": "17O", "quadrupole_coupling_size_MHz": 7.64, "highest_NQR_line_MHz": 2.11}, "O5": {"Vzz_1e21_V_per_m2": -10.4, "asymmetry": 0.82, "isotope": "17O", "quadrupole_coupling_size_MHz": 6.43, "highest_NQR_line_MHz": 1.75}}}, "structure": {"cell": {"a": 5.24, "b": 9.897, "c": 8.603, "beta": 124.45}, "sites": [["Co", "2a", 0, 0, 0], ["H", "4e", 0.1268, 0.2224, 0.5105], ["H", "4e", 0.4548, 0.6106, 0.0984], ["H", "4e", 0.4062, 0.5775, 0.3368], ["H", "4e", 0.4155, 0.0461, 0.7295], ["P", "4e", 0.0907, 0.7152, 0.8375], ["O", "4e", 0.0264, 0.1689, 0.8597], ["O", "4e", 0.1323, 0.6329, 0.3655], ["O", "4e", 0.1458, 0.1669, 0.616], ["O", "4e", 0.4049, 0.6406, 0.9735], ["O", "4e", 0.4709, 0.0379, 0.2075]], "relaxed_in": "r²SCAN+U+rVV10 (U = 2.3 eV on Co)", "starting_structure": "a measured one from the Crystallography Open Database"}, "ground_state": {"method": "r²SCAN+U+rVV10", "program": "dft", "energy_above_hull_meV_per_atom": 0, "magnetic_order": "antiferromagnetic"}, "notes_on_the_results": {"notes": ["By Löwdin's projections, Co's d orbitals hold 7.20 electrons, and dxy + dx²−y² − (dxz + dyz)/2 − dz² is −0.38, with z along the axis of Vzz. These counts move charge from anions to cations, so they compare only between sites with like neighbours, and to about 0.03 electron. A positive imbalance makes Vzz more positive, but uneven p orbitals, which aren't counted, often outweigh it.", "Where the asymmetry is near 1, Vzz's sign and axis say little.", "The remaining notes are on the crystal's structure and ground state.", "The electrons with a U may settle in several states, and this is the lowest that a search found in this cell."]}, "run_times": {"this_property": ["r²SCAN+U+rVV10 single point with electric field gradients (42 atoms, 108 k-points, spin-polarised): 68 s on 16 vCPUs (AMD EPYC).", "r²SCAN+U+rVV10 single point (42 atoms, 108 k-points, spin-polarised): 89 s on 16 vCPUs (AMD EPYC).", "Together these used 42 vCPU-minutes."]}}